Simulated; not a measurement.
{"film": "amorphous Sn–Zn oxide (Sn:Zn = 2:1)", "defect": "one added H", "series": "Added H atoms in amorphous Sn–Zn oxide (Sn:Zn = 2:1), from site to site", "method": "Plane-wave PAW DFT in our DFT code, at the one k-point (¼, ¼, ¼) and at the film's own fixed lattice. r²SCAN found the structures, with the middle of a smooth cutoff at 330 eV in the searches and then at 540 eV. HSE06, DD-PBE0 and HISS are single points at those structures, at 510 eV. DD-PBE0 has 1/ε∞ = 0.261 of exact exchange, by the film's calculated ε∞, and HISS is a double range-separated hybrid. An even number of electrons was relaxed without spin, and then tested for a lower magnetic state in r²SCAN, but in the hybrids only at saddles with a narrow gap. \"HSE06, relaxed\" is no single point, but has each structure converged again in HSE06. At each charge DFT relaxed starting structures about the site, and for a full shell that stayed there a learned potential proposed more. The lowest form at the site was taken, which needn't be the lowest in the cell. Where hops were searched, it then settled, step by step, into any lower minimum that it reaches with its electrons kept, either over less than 0.2 eV or, if that minimum is no hop away, by a way no higher than its lowest hop. Values are for the settled form unless they say otherwise. H was searched throughout one sphere, of radius 3.5 Å about an O, so its forms lie at different places. At +1 it's a hydroxyl. At −1 it was searched as H⁻ on metal, and separately as a hydroxyl beside two electrons that metals trap within 4.2 Å of the H, and a level takes the lower of those in each method unless it says otherwise. That second search mostly began by drawing two metals together as the O between them made way, or by making room for a lone pair on any Sn, Sb or Ge. It had no learned potential, hops or settling, so how fast its form arises is unknown, and charge 0 wasn't started from it. A hop moves an O or H by over 1.5 Å to another site, or changes what an H is bonded to. It keeps any trapped electrons at every minimum and saddle on its way, and in r²SCAN has a barrier back of at least 0.15 eV. Its barrier is r²SCAN's highest saddle over the start, with no zero-point energy or correction for images. Where it has several, those within 0.1 eV of that one were tested too, and some lower ones, as where its prefactor is large. Its rate adds the waiting time over any of them that lengthens the wait by a quarter or more in some method. An untested one may still be the slowest. A rate is along that one way, and counts no time in any minimum but the start. A hop's end may fall further. A single hop may be undone, so these aren't the activation energies of diffusion. Climbing-image nudged elastic bands (NEBs) ran towards the likeliest neighbouring minima. A saddle was sought at each hump, and any that converged was relaxed down both sides, until saddles, or NEBs with no hump, joined the two ends, or a few rounds had run. The lowest hops found are given, with each sort of end in turn. Rates are from harmonic transition-state theory with quantum modes and no thermal expansion, times Skodje and Truhlar's tunnelling factor for a parabolic barrier. A prefactor is one saddle's rate divided by exp(−barrier/kT), so it includes the zero-point energy, which the barrier leaves out. Every method's rate has r²SCAN's prefactor, in which any other mode within 15 cm⁻¹ of zero counts as 15. The modes are the whole cell's, at the lower cutoff. Structures and charges are r²SCAN's. A metal counts as bonded to O and to H within 2.6 and 2.35 Å for Sn and 2.5 and 2.25 Å for Zn. A bond to O is broken or made if it passes that by 0.15 Å on both sides. Coordinates are in Å from the O, the vacant site, the H or the middle of two H.", "film's_making": "The film is modelled by 6 cubic and periodic cells of 152 atoms, with no surface and no hydrogen of their own. They're fully oxidised (Sn at +4, Zn at +2), so no cation dopes them, and they have no carriers. A learned potential cooled each from a melt, at 30 K/ps from 1,900 to 700 K, at no pressure. Its cations began mixed at random, and cells so small can't show whether they would separate. r²SCAN relaxed the cells to zero pressure, though a cube keeps a shear stress, mostly of 1 to 2 GPa, and aged them: it put a vacancy (neutral, and +2) or a proton at each O, or a hydride beside each metal atom, relaxed, undid that and relaxed again, and kept forms that were over 0.04 eV lower with no O–O or metal–metal bond. A wider search can still find lower ones. A sputtered or ALD film isn't made so, and its structure may differ.", "known_errors": "A random sample of defects was repeated, across some tens of amorphous oxides of In or Sn with various other cations. At the same structures, 55 r²SCAN barriers differed in VASP by 0.04 eV (root mean square; 5% of their mean). Against the RPA at the same structures, 227 barriers differed by 14% of their mean in r²SCAN, 8% in HSE06, 7% in DD-PBE0 and 18% in HISS (root mean squares). On average r²SCAN's were 7% lower, and HISS's 7% higher. The following tests are of the same methods in amorphous In–Ga–Zn oxides, and not in this film. At 34 sites r²SCAN's search was repeated with twice the effort and another seed. Of their 50 lowest barriers, 37 stayed within 0.05 eV. The rest moved by a median of 24%, and three several-fold, mostly as the defect began in another form. At the full cutoff and with opposite finite differences, 12 hops' r²SCAN prefactors moved by 0.08 of a decade (root mean square; 20%), but the harmonic approximation itself wasn't tested. Converged again in cells eight times as large, in r²SCAN at the lower cutoff, 61 barriers moved by 0.10 eV (root mean square; 12% of their mean), and most where the defect rearranges the film widely. Nine more had saddles whose filled level lay over r²SCAN's conduction edge or within 0.3 eV of it, and at least four of those ionised. Even with their electrons kept at the defect, the nine fell by 25% on average (17% in HSE06 at those structures), and two by over 75%. ", "lab_check": "Nothing that this method gives for defects in this film has been checked against measurements. Against six measured amorphous oxides with Sn or Mg, HSE06's gaps were on average 31% too narrow, and HISS's and DD-PBE0's 12 and 15% off (root mean squares). What follows is of the same method in oxides of In, Ga and Zn alone. We found no measurement of single hops in a film, or of H⁻'s, so only H⁺'s long-range diffusion was tested. For H⁺ in crystalline In₂O₃, HSE06's diffusivity at 450 °C was 6 times the measured one, within our bar of 30 times, but its activation energy was 44% (0.21 eV) too high, which misses our bar of 25%. In amorphous InGaZnO₄, HSE06's diffusivity (a geometric mean of eight cells) was off from four measured ones by a factor of 12 (from the logarithms' root mean square), within the bar of 30, being about 12 times too low at 100 °C and 19 times too high at 400. Its activation energy was 54% (0.44 eV) over the slope through those four, which misses the bar of 25%, and the other methods' were 46 to 68% over. The search was widened after the first comparison, in which HSE06 had a factor of 14 and 61%. The four are from one study, by way of a later paper's figure, of films rich in H whose ratio we took to be 1:1:1, and don't lie on one line: deuterium's slope up to 200 °C is 0.89 eV, and H's from 300 °C is 1.29. In crystalline ZnO, where we set no bar as measured slopes disagree, HSE06's diffusivity at 300 °C was about 85 times two measured ones, which traps may lower. Models of films' anneals and transistors' drift that were built on like calculations have missed their tests against measurements.", "cell": {"atoms": "Sn38 Zn19 O95", "side_Å": 12.52, "film's_density_g/cm³": 6.33}, "site": "cell 2, site 141, an O that was chosen at random, apart from its cell's others", "charges": [{"charge": "+1", "start": {"hydrogen_is": "a hydroxyl", "hydrogen": [{"nearest_O_Å": 0.976, "next_O_Å": 2.21, "between_those_O_Å": 3.06, "nearest_O's_metals": "Zn at 2.00 Å (4 O), Zn at 2.01 Å (4 O), Zn at 2.08 Å (5 O)", "Bader_charge_e": 0.61}]}, "search": "17 relaxations at neighbouring places, 27 NEBs and 33 saddles", "hops": [{"hop": "the proton moves to another O", "saddles_on_the_way": 1, "H_moves_Å": [1.19], "film's_change": {"furthest_move": "Zn by 1.12 Å", "move_over_0.5_Å": "1 Zn", "bonds_broken": "2 Zn–O", "bonds_made": "1 Zn–O"}, "saddle": {"its_unstable_mode_moves_most": "H", "hydrogen": [{"nearest_O_Å": 1.23, "next_O_Å": 1.27, "between_those_O_Å": 2.49, "nearest_O's_metals": "Zn at 2.05 Å (4 O), Sn at 2.17 Å (6 O), Sn at 2.21 Å (6 O)", "Bader_charge_e": 0.62}], "atoms_within_3.5_Å_of_the_moving_H_xyz": "H 0.00 0.00 0.00; O -0.87 -0.57 0.65; O 0.84 0.44 -0.85; Zn -0.38 -0.19 -2.32; O -0.28 -2.00 -1.68; Zn 2.26 -0.77 -1.16; O -2.09 0.50 -1.72; Zn -0.40 -0.97 2.61; Sn -0.99 -2.66 0.10; Sn -2.98 -0.16 0.13; O 1.46 -0.19 2.61; Zn 1.91 2.17 -0.79; O 2.40 1.84 1.10; O 1.01 -3.21 0.42", "imaginary_wavenumber_cm⁻¹": 1094}, "end": {"hydrogen_is": "a hydroxyl", "hydrogen": [{"nearest_O_Å": 0.994, "next_O_Å": 1.89, "between_those_O_Å": 2.85, "nearest_O's_metals": "Zn at 2.13 Å (5 O), Sn at 2.20 Å (6 O), Sn at 2.25 Å (6 O)", "Bader_charge_e": 0.63}]}, "end_over_the_start_eV": {"r²SCAN": 0.19, "HSE06": 0.18, "DD-PBE0": 0.19, "HISS": 0.19}, "barrier_eV": {"r²SCAN": 0.4, "HSE06": 0.41, "DD-PBE0": 0.43, "HISS": 0.47}, "barrier's_range_across_methods": {"eV": 0.07, "percent_of_their_mean": 16}, "zero-point_change_eV": -0.12, "rates": {"100 °C": {"prefactor_THz": 330.0, "log10_of_the_rate_per_second": {"r²SCAN": 9.1, "HSE06": 8.9, "DD-PBE0": 8.8, "HISS": 8.1}, "range_in_decades": 0.9, "H's_rate_over_D's": 5.0}, "250 °C": {"prefactor_THz": 87.0, "log10_of_the_rate_per_second": {"r²SCAN": 10.1, "HSE06": 10.0, "DD-PBE0": 9.8, "HISS": 9.4}, "range_in_decades": 0.7, "H's_rate_over_D's": 3.2}, "400 °C": {"prefactor_THz": 44.0, "log10_of_the_rate_per_second": {"r²SCAN": 10.6, "HSE06": 10.5, "DD-PBE0": 10.5, "HISS": 10.1}, "range_in_decades": 0.5, "H's_rate_over_D's": 2.5}}}, {"hop": "the proton moves to another O", "saddles_on_the_way": 2, "H_moves_Å": [4.54], "film's_change": {"furthest_move": "Zn by 1.20 Å", "move_over_0.5_Å": "2 Zn, 1 O and 1 Sn", "bonds_broken": "2 Sn–O and 1 Zn–O", "bonds_made": "2 Sn–O and 2 Zn–O"}, "saddle": {"its_unstable_mode_moves_most": "H", "hydrogen": [{"nearest_O_Å": 1.161, "next_O_Å": 1.31, "between_those_O_Å": 2.47, "nearest_O's_metals": "Sn at 2.02 Å (6 O), Sn at 2.15 Å (6 O)", "Bader_charge_e": 0.61}], "atoms_within_3.5_Å_of_the_moving_H_xyz": "H 0.00 0.00 0.00; O 0.07 -0.63 -0.97; O 0.12 0.74 1.08; Zn 2.07 0.43 0.61; Zn -1.57 0.18 1.63; Sn 0.74 0.83 -2.20; O -1.56 -1.72 1.14; O 1.55 1.93 -0.77; Sn 1.52 -2.22 -0.82; O 2.63 -0.53 -1.13; Zn 0.70 2.50 1.78; O -0.98 1.84 -2.49; O 2.06 -2.43 1.23; O 0.04 -3.45 -0.15", "imaginary_wavenumber_cm⁻¹": 718}, "end": {"hydrogen_is": "a hydroxyl", "hydrogen": [{"nearest_O_Å": 1.013, "next_O_Å": 1.6, "between_those_O_Å": 2.54, "nearest_O's_metals": "Sn at 2.04 Å (6 O), Sn at 2.15 Å (6 O)", "Bader_charge_e": 0.64}]}, "end_over_the_start_eV": {"r²SCAN": 0.34, "HSE06": 0.32, "DD-PBE0": 0.31, "HISS": 0.25}, "barrier_eV": {"r²SCAN": 0.74, "HSE06": 0.7, "DD-PBE0": 0.7, "HISS": 0.68}, "barrier's_range_across_methods": {"eV": 0.07, "percent_of_their_mean": 9}, "zero-point_change_eV": -0.06, "rates": {"100 °C": {"prefactor_THz": 8.5, "log10_of_the_rate_per_second": {"r²SCAN": 2.9, "HSE06": 3.5, "DD-PBE0": 3.5, "HISS": 3.8}, "range_in_decades": 0.9, "H's_rate_over_D's": 4.1}, "250 °C": {"prefactor_THz": 3.3, "log10_of_the_rate_per_second": {"r²SCAN": 5.4, "HSE06": 5.8, "DD-PBE0": 5.8, "HISS": 6.0}, "range_in_decades": 0.6, "H's_rate_over_D's": 2.8}, "400 °C": {"prefactor_THz": 2.0, "log10_of_the_rate_per_second": {"r²SCAN": 6.7, "HSE06": 7.1, "DD-PBE0": 7.1, "HISS": 7.2}, "range_in_decades": 0.5, "H's_rate_over_D's": 2.2}}}], "notes": ["The search also has a saddle that r²SCAN converged from a structure to which HSE06 had carried a higher one.", "1 of the lowest hops didn't hold at the full cutoff.", "At the start, relaxing in HSE06 led to another structure, with a move of 0.6 Å, so that has no value."]}, {"charge": "−1", "start": {"hydrogen_is": "H on metal", "hydrogen": [{"nearest_O_Å": 2.49, "its_metals": "Sn at 1.76 Å (5 O)", "Bader_charge_e": -0.4}]}, "search": "22 relaxations at neighbouring places, 12 NEBs and 16 saddles", "ionising": "It can give electrons to the conduction band, as it becomes a hydroxyl. In r²SCAN the lowest such way found has its top 0.88 eV over the start. That is only an upper bound, and has no rate, since the band lies well over its true edge at this k-point.", "hops": [{"hop": "H moves among the metals", "saddles_on_the_way": 5, "H_moves_Å": [2.54], "film's_change": {"furthest_move": "Zn by 1.34 Å", "move_over_0.5_Å": "3 Zn and 1 O", "bonds_broken": "3 Zn–O", "bonds_made": "3 Zn–O"}, "saddle": {"its_unstable_mode_moves_most": "H", "hydrogen": [{"nearest_O_Å": 2.701, "its_metals": "Zn at 1.92 Å (4 O), Zn at 2.13 Å (4 O), Zn at 2.24 Å (4 O)", "Bader_charge_e": -0.49}], "atoms_within_3.5_Å_of_the_moving_H_xyz": "H 0.00 0.00 0.00; Zn 0.15 -1.80 -0.64; Zn -0.94 0.69 1.78; Zn 2.15 0.38 -0.51; O -1.71 -1.65 -1.28; O 2.08 -1.67 -0.46; O 0.63 1.82 2.08; O -0.63 -2.66 1.07; O 2.61 0.05 1.34; O 1.80 2.23 -0.72; O -2.58 -0.37 1.42; O -0.76 3.07 -0.60; Sn -1.60 2.05 -2.02; Sn -2.64 -2.23 0.51", "imaginary_wavenumber_cm⁻¹": 235}, "end": {"hydrogen_is": "H on metal", "hydrogen": [{"nearest_O_Å": 2.488, "its_metals": "Zn at 1.62 Å (4 O), Zn at 1.67 Å (3 O)", "Bader_charge_e": -0.39}]}, "end_over_the_start_eV": {"r²SCAN": 0.11, "HSE06": -0.04, "DD-PBE0": -0.05, "HISS": -0.26, "HSE06, relaxed": -0.02}, "barrier_eV": {"r²SCAN": 0.75, "HSE06": 0.67, "DD-PBE0": 0.67, "HISS": 0.63, "HSE06, relaxed": 0.69}, "barrier's_range_across_methods": {"eV": 0.12, "percent_of_their_mean": 18}, "zero-point_change_eV": 0.0, "other_saddles_that_slow_it": [{"over_r²SCAN's_highest_eV": {"r²SCAN": -0.05, "HSE06": -0.06, "DD-PBE0": -0.07, "HISS": -0.15}, "imaginary_wavenumber_cm⁻¹": 59, "zero-point_change_eV": 0.06, "prefactor_THz": {"100 °C": 0.16, "250 °C": 0.2, "400 °C": 0.22}}], "rates": {"100 °C": {"prefactor_THz": 0.76, "log10_of_the_rate_per_second": {"HSE06": 2.6, "DD-PBE0": 2.7, "HISS": 3.3, "HSE06, relaxed": 2.4}, "range_in_decades": 0.9, "H's_rate_over_D's": 1.5}, "250 °C": {"prefactor_THz": 0.62, "log10_of_the_rate_per_second": {"HSE06": 5.1, "DD-PBE0": 5.1, "HISS": 5.7, "HSE06, relaxed": 4.9}, "range_in_decades": 0.7, "H's_rate_over_D's": 1.3}, "400 °C": {"prefactor_THz": 0.55, "log10_of_the_rate_per_second": {"HSE06": 6.5, "DD-PBE0": 6.5, "HISS": 6.9, "HSE06, relaxed": 6.4}, "range_in_decades": 0.6, "H's_rate_over_D's": 1.2}}, "notes": ["Its rates, and H's over D's (in r²SCAN), count the other saddle given too, while the barrier and the prefactor beside them are those of r²SCAN's highest alone. A height over it is from single points at both saddles, as the search left them, with spin tested only at a narrow gap. Relaxed HSE06 takes HSE06's.", "It has no rate in r²SCAN, where at another of its saddles the highest filled level lies over the conduction edge or within 0.3 eV of it."]}, {"hop": "H moves among the metals", "saddles_on_the_way": 1, "H_moves_Å": [2.81], "film's_change": {"furthest_move": "O by 0.71 Å", "move_over_0.5_Å": "1 O and 1 Sn"}, "saddle": {"its_unstable_mode_moves_most": "H", "hydrogen": [{"nearest_O_Å": 2.241, "its_metals": "Sn at 2.05 Å (5 O), Sn at 2.12 Å (5 O)", "Bader_charge_e": -0.4}], "atoms_within_3.5_Å_of_the_moving_H_xyz": "H 0.00 0.00 0.00; Sn -1.25 1.39 0.85; Sn 0.32 0.96 -1.87; O 0.41 2.20 -0.18; O -2.27 0.24 -0.47; O 1.07 -1.09 -1.99; O -1.35 -1.94 1.74; O -0.98 -0.09 -3.10; Sn -2.95 -1.19 0.73; Zn 0.46 -2.61 2.06; O 2.05 1.57 2.15; O -0.50 2.28 2.43", "imaginary_wavenumber_cm⁻¹": 547}, "end": {"hydrogen_is": "H on metal", "hydrogen": [{"nearest_O_Å": 2.233, "its_metals": "Sn at 1.73 Å (6 O)", "Bader_charge_e": -0.31}]}, "end_over_the_start_eV": {"r²SCAN": 1.28, "HSE06": 1.09, "DD-PBE0": 1.09, "HISS": 1.02}, "barrier_eV": {"r²SCAN": 1.67, "HSE06": 1.56, "DD-PBE0": 1.57, "HISS": 1.66, "HSE06, relaxed": 1.58}, "barrier's_range_across_methods": {"eV": 0.11, "percent_of_their_mean": 7}, "zero-point_change_eV": -0.03, "rates": {"100 °C": {"prefactor_THz": 5.4, "log10_of_the_rate_per_second": {"r²SCAN": -9.8, "HSE06": -8.3, "DD-PBE0": -8.5, "HISS": -9.7, "HSE06, relaxed": -8.6}, "range_in_decades": 1.5, "H's_rate_over_D's": 2.0}, "250 °C": {"prefactor_THz": 3.8, "log10_of_the_rate_per_second": {"r²SCAN": -3.5, "HSE06": -2.4, "DD-PBE0": -2.5, "HISS": -3.4, "HSE06, relaxed": -2.6}, "range_in_decades": 1.1, "H's_rate_over_D's": 1.7}, "400 °C": {"prefactor_THz": 3.3, "log10_of_the_rate_per_second": {"r²SCAN": 0.0, "HSE06": 0.8, "DD-PBE0": 0.8, "HISS": 0.1, "HSE06, relaxed": 0.7}, "range_in_decades": 0.8, "H's_rate_over_D's": 1.6}}, "notes": ["At the end, relaxing in HSE06 led to another structure, with a move of 1.0 Å, so that has no value."]}]}], "note_on_the_runs": "A run of rough relaxations has up to four, with the time of all and the steps of the longest.", "run_times": ["rough r²SCAN relaxations of a search, in our DFT code, 11 runs (153 atoms): 156 to 590 s each on 4 vCPUs (AMD EPYC, Intel Xeon).", "rough r²SCAN bands, with their saddles and descents, in our DFT code, 39 runs (153 atoms): 186 to 4,851 s each on 4 vCPUs (AMD EPYC, Intel Xeon).", "r²SCAN saddle search and single point, in our DFT code, 6 runs (153 atoms): 197 to 574 s each on 8 vCPUs (AMD EPYC, Intel Xeon).", "HSE06 saddle search and single point, in our DFT code, 4 runs (153 atoms): 674 to 2,798 s each on 16 vCPUs (AMD EPYC, Intel Xeon).", "a rough r²SCAN saddle and its descents, in our DFT code (153 atoms): 394 s on 4 vCPUs (AMD EPYC).", "single points in HSE06, DD-PBE0, HISS, with the search for lower states, in our DFT code, 2 runs (153 atoms): 37 to 40 s each on one H100.", "HSE06 saddle search and single point, in our DFT code (153 atoms): 38 s on one H100.", "r²SCAN relaxation and single point, in our DFT code, 5 runs (153 atoms): 138 to 528 s each on 8 vCPUs (AMD EPYC, Intel Xeon).", "HSE06 relaxation and single point, in our DFT code (153 atoms): 22 s on one H100.", "the whole cell's rough r²SCAN force constants, by finite differences, in our DFT code, 8 runs (153 atoms): 141 to 170 s each on one H100.", "single points in HSE06, DD-PBE0, HISS, with the search for lower states, in our DFT code, 7 runs (153 atoms): 578 to 713 s each on 16 vCPUs (AMD EPYC).", "HSE06 relaxation and single point, in our DFT code, 4 runs (153 atoms): 390 to 501 s each on 16 vCPUs (AMD EPYC, Intel Xeon).", "single points in r²SCAN, HSE06, DD-PBE0, HISS, with the search for lower states, in our DFT code, 3 runs (153 atoms): 39 to 106 s each on one H100."]}